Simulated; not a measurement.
{"material": "amorphous Si₀.₉Ga₀.₁O₁.₄₂N₀.₃₅ on 4H-SiC", "family": "amorphous insulators on GaN and silicon carbide", "design": {"channel": "4H-SiC", "host": "Si", "guest": "Ga", "share": 0.1, "nitrogen": 0.2}, "what": "one cell of amorphous Si₀.₉Ga₀.₁O₁.₄₂N₀.₃₅", "formula": "Ga4N16O60Si39", "method": "Quenched from the melt with the learned potential PET-MAD, which also gave the vibrations, and relaxed with its cell in r²SCAN (our DFT code). The gap with vibrations is from one snapshot, so its difference from the gap at rest is noisy. A gap is at Γ. It passes over one filled level for every 20 anions, and up to as many empty ones that are spread over fewer than ten atoms. The optical permittivity is from r²SCAN in VASP.", "check_against_measurements": {"summary": "Barriers for holes were compared with 18 photoemission values from three groups, mostly of simple oxides on GaN. A change of insulator within one group's values was 0.63 eV off, against 1.03 eV for predicting no change, but among the metal oxides alone it was hardly better than predicting no change. Barriers for electrons failed the same check (1.6 eV off, no better than no change), and oxynitrides, the interface's own dipole and the other properties are unchecked.", "properties": {"barrier for holes": {"bar": "missed, with an error in a change of 0.63 eV, where 0.5 was allowed and predicting no change gives 1.03", "least_change_taken_as_resolved": "0.65 eV"}}, "failed": {"barrier for electrons": "an error in a change of 1.63 eV, against a bar of 0.50 and 1.60 for predicting no change"}}, "known_limit": "Against 12 measured cases on GaN and SiC, ten of this method's conduction edges were within about 0.8 eV, as often high as low. MgO's was about 3 eV too low, and that of an oxide of Al and Ti 1.5 eV too high. So a change in the barrier for electrons between insulators was no better than predicting none.", "caveats": ["By our own rule, a cell is partly crystallised if its cations' strongest Bragg peak is over half a perfect crystal's. Glassy ones have 0.15 to 0.4 of it, and some lie between.", "The hybrid's gaps of these glasses can miss those of real films by about 2 eV either way. Silica's is 9.9 eV against a measured 8.9 (Afanas'ev and Stesmans, 2000), and MgO's barriers on GaN are 2.3 eV for holes and 0.1 for electrons, against a measured 1.2 and 2.8 (Supardan and colleagues, 2019)."], "quench_ps": 13.8, "partly_crystallised": false, "density_g_cm3": 2.531, "optical_permittivity_zz": 2.504, "gap_ev": {"r2scan": 4.365, "hse06": 5.352, "dielectric_dependent_pbe0": 7.535, "dielectric_dependent_pbe0_with_vibrations": 7.095}, "cations": {"Ga": {"anions_around": 3.75, "median_bond_angstrom": 1.851}, "Si": {"anions_around": 3.974, "median_bond_angstrom": 1.635}}, "largest_force_left_ev_angstrom": 0.042, "structure_from_learned_potential": {"lattice_angstrom": [[11.925, 0.0, 0.0], [0.0, 11.925, 0.0], [0.0, 0.0, 11.925]], "sites_fractional": [["O", 0.1384, 0.3161, 0.4499], ["Si", 0.39, 0.4922, 0.3732], ["Si", 0.0027, 0.8349, 0.6956], ["Ga", 0.8893, 0.2561, 0.9473], ["Si", 0.0571, 0.807, 0.9391], ["O", 0.0217, 0.7148, 0.0328], ["O", 0.8498, 0.6942, 0.1686], ["O", 0.3801, 0.9435, 0.9176], ["O", 0.8499, 0.1011, 0.889], ["Si", 0.7878, 0.701, 0.2887], ["N", 0.6487, 0.2051, 0.763], ["Si", 0.1183, 0.423, 0.5231], ["O", 0.0138, 0.4014, 0.6223], ["N", 0.845, 0.1729, 0.3307], ["Si", 0.2282, 0.4105, 0.1975], ["Si", 0.45, 0.6678, 0.7606], ["O", 0.5907, 0.9805, 0.3648], ["Si", 0.9104, 0.4449, 0.5213], ["N", 0.8028, 0.1339, 0.5807], ["Si", 0.0079, 0.6389, 0.3839], ["O", 0.387, 0.9689, 0.3654], ["N", 0.8304, 0.3344, 0.7075], ["N", 0.0147, 0.2969, 0.8506], ["O", 0.4606, 0.9538, 0.1146], ["O", 0.1313, 0.1693, 0.2974], ["N", 0.5396, 0.8133, 0.47], ["Si", 0.9006, 0.1759, 0.4724], ["O", 0.1947, 0.667, 0.6051], ["Si", 0.4887, 0.9536, 0.4558], ["N", 0.0239, 0.5158, 0.4603], ["O", 0.5386, 0.746, 0.6945], ["O", 0.1131, 0.8652, 0.6204], ["Si", 0.1268, 0.2107, 0.8411], ["O", 0.7253, 0.7417, 0.5761], ["O", 0.2128, 0.2166, 0.944], ["O", 0.1919, 0.8279, 0.9532], ["O", 0.2546, 0.5358, 0.1512], ["O", 0.3148, 0.8143, 0.2368], ["Si", 0.8039, 0.3111, 0.3414], ["Si", 0.8438, 0.7739, 0.5226], ["O", 0.3492, 0.4818, 0.9639], ["O", 0.1949, 0.2532, 0.73], ["Si", 0.393, 0.1582, 0.5168], ["Si", 0.2877, 0.572, 0.5844], ["Si", 0.9682, 0.6369, 0.1307], ["O", 0.0381, 0.7684, 0.8098], ["Ga", 0.9258, 0.1522, 0.2023], ["Si", 0.4253, 0.831, 0.1597], ["Si", 0.6773, 0.4871, 0.6006], ["O", 0.2987, 0.41, 0.3161], ["O", 0.0929, 0.3934, 0.2084], ["O", 0.3248, 0.5785, 0.455], ["O", 0.4054, 0.1454, 0.0188], ["Si", 0.6391, 0.2993, 0.8653], ["O", 0.3707, 0.3937, 0.7693], ["N", 0.0269, 0.1279, 0.4995], ["Si", 0.5578, 0.6347, 0.2228], ["Si", 0.1376, 0.1792, 0.4354], ["O", 0.3793, 0.2488, 0.6163], ["O", 0.8372, 0.9126, 0.5227], ["O", 0.9132, 0.4924, 0.8062], ["O", 0.5304, 0.5911, 0.0979], ["Si", 0.9616, 0.3732, 0.7483], ["Si", 0.1353, 0.0565, 0.2212], ["O", 0.7359, 0.8241, 0.3153], ["Si", 0.2806, 0.189, 0.0573], ["Si", 0.4366, 0.4524, 0.8696], ["N", 0.8742, 0.6919, 0.4032], ["O", 0.0748, 0.0853, 0.8375], ["O", 0.4515, 0.0375, 0.556], ["O", 0.4815, 0.4193, 0.4393], ["O", 0.9515, 0.5084, 0.0866], ["O", 0.5011, 0.5697, 0.8396], ["Si", 0.8186, 0.9957, 0.6318], ["O", 0.459, 0.5729, 0.2914], ["Si", 0.2802, 0.8901, 0.3446], ["Si", 0.3245, 0.8208, 0.9326], ["N", 0.5376, 0.7784, 0.2294], ["O", 0.2817, 0.303, 0.1301], ["O", 0.9834, 0.9222, 0.9472], ["O", 0.592, 0.5831, 0.5535], ["O", 0.3822, 0.757, 0.0457], ["Si", 0.2937, 0.3317, 0.6798], ["O", 0.5845, 0.0383, 0.9419], ["Si", 0.5929, 0.7229, 0.5704], ["Ga", 0.3793, 0.5761, 0.0766], ["O", 0.2693, 0.8301, 0.4658], ["Si", 0.573, 0.3203, 0.4476], ["N", 0.9276, 0.9551, 0.7243], ["Si", 0.7882, 0.4374, 0.8027], ["O", 0.7077, 0.9721, 0.7095], ["O", 0.36, 0.7428, 0.8288], ["N", 0.9335, 0.2667, 0.0955], ["O", 0.0863, 0.7379, 0.4298], ["Si", 0.6058, 0.8471, 0.3381], ["O", 0.0349, 0.6282, 0.2504], ["O", 0.3887, 0.5964, 0.6655], ["Si", 0.9569, 0.0173, 0.851], ["O", 0.5279, 0.3561, 0.9082], ["O", 0.2674, 0.1397, 0.4682], ["O", 0.1702, 0.9552, 0.3045], ["N", 0.6468, 0.3457, 0.572], ["Si", 0.7351, 0.2472, 0.6461], ["O", 0.6672, 0.3279, 0.3472], ["N", 0.2328, 0.4419, 0.605], ["Ga", 0.6804, 0.0621, 0.8264], ["O", 0.2265, 0.0818, 0.1228], ["O", 0.8662, 0.402, 0.2588], ["Si", 0.4611, 0.023, 0.996], ["O", 0.0121, 0.0329, 0.1719], ["O", 0.6848, 0.4999, 0.7402], ["O", 0.4965, 0.2075, 0.4398], ["Si", 0.1645, 0.777, 0.532], ["O", 0.8051, 0.5206, 0.5575], ["O", 0.6806, 0.6141, 0.2796], ["Si", 0.9637, 0.3921, 0.1598], ["N", 0.755, 0.3571, 0.9197], ["O", 0.9362, 0.7439, 0.6181], ["N", 0.8686, 0.3232, 0.4698]]}, "structure_after_r2scan": {"lattice_angstrom": [[11.974, -0.001, 0.013], [-0.001, 11.698, 0.134], [0.013, 0.134, 11.986]], "sites_fractional": [["O", 0.1367, 0.3146, 0.4528], ["Si", 0.3887, 0.4933, 0.3731], ["Si", 0.0037, 0.8328, 0.6954], ["Ga", 0.8891, 0.2565, 0.9504], ["Si", 0.0621, 0.8053, 0.9371], ["O", 0.0293, 0.7134, 0.0342], ["O", 0.8534, 0.6968, 0.1685], ["O", 0.3842, 0.9487, 0.9161], ["O", 0.8503, 0.0988, 0.8905], ["Si", 0.7895, 0.7042, 0.287], ["N", 0.6493, 0.204, 0.7658], ["Si", 0.1182, 0.4223, 0.5253], ["O", 0.0136, 0.3999, 0.6237], ["N", 0.8434, 0.1708, 0.3353], ["Si", 0.2272, 0.4115, 0.1988], ["Si", 0.4504, 0.6709, 0.7561], ["O", 0.5888, 0.9857, 0.3557], ["Si", 0.9105, 0.445, 0.5221], ["N", 0.8018, 0.1327, 0.5846], ["Si", 0.0085, 0.6429, 0.3838], ["O", 0.3864, 0.9711, 0.3592], ["N", 0.8294, 0.3353, 0.7075], ["N", 0.0132, 0.2979, 0.8523], ["O", 0.4558, 0.9579, 0.1151], ["O", 0.1302, 0.1674, 0.3002], ["N", 0.5423, 0.8139, 0.4625], ["Si", 0.8996, 0.1726, 0.4755], ["O", 0.1898, 0.665, 0.6025], ["Si", 0.4888, 0.9545, 0.448], ["N", 0.0242, 0.5179, 0.4623], ["O", 0.539, 0.7496, 0.6882], ["O", 0.1116, 0.8677, 0.618], ["Si", 0.125, 0.2112, 0.8438], ["O", 0.7255, 0.7405, 0.5744], ["O", 0.2076, 0.219, 0.9479], ["O", 0.1957, 0.8303, 0.9484], ["O", 0.2555, 0.5381, 0.1489], ["O", 0.3173, 0.8092, 0.2386], ["Si", 0.8031, 0.3113, 0.3438], ["Si", 0.8446, 0.7738, 0.5232], ["O", 0.35, 0.4841, 0.9615], ["O", 0.1947, 0.2509, 0.7329], ["Si", 0.3909, 0.1552, 0.5174], ["Si", 0.287, 0.5735, 0.5821], ["Si", 0.9711, 0.6378, 0.1324], ["O", 0.0425, 0.7653, 0.8094], ["Ga", 0.9215, 0.1474, 0.2074], ["Si", 0.4249, 0.8308, 0.1586], ["Si", 0.6776, 0.4874, 0.5997], ["O", 0.2975, 0.4107, 0.317], ["O", 0.0924, 0.3923, 0.2099], ["O", 0.3233, 0.5813, 0.4527], ["O", 0.4025, 0.1514, 0.0176], ["Si", 0.638, 0.296, 0.8688], ["O", 0.3718, 0.3908, 0.7695], ["N", 0.0248, 0.1217, 0.5007], ["Si", 0.5607, 0.6333, 0.2207], ["Si", 0.1356, 0.1755, 0.4376], ["O", 0.3778, 0.2428, 0.6185], ["O", 0.8368, 0.9144, 0.5253], ["O", 0.9102, 0.4952, 0.8044], ["O", 0.5328, 0.5876, 0.0979], ["Si", 0.9591, 0.3742, 0.7489], ["Si", 0.1335, 0.0551, 0.2235], ["O", 0.7371, 0.8298, 0.3077], ["Si", 0.2783, 0.1907, 0.0587], ["Si", 0.4365, 0.4513, 0.8684], ["N", 0.8749, 0.6957, 0.4021], ["O", 0.0744, 0.0835, 0.838], ["O", 0.45, 0.0308, 0.5523], ["O", 0.4789, 0.4197, 0.4422], ["O", 0.9529, 0.5092, 0.0873], ["O", 0.5018, 0.5695, 0.834], ["Si", 0.8171, 0.993, 0.6364], ["O", 0.4602, 0.5734, 0.2904], ["Si", 0.282, 0.8874, 0.3434], ["Si", 0.3281, 0.8237, 0.9303], ["N", 0.5405, 0.7797, 0.2238], ["O", 0.2814, 0.3042, 0.132], ["O", 0.984, 0.9182, 0.9475], ["O", 0.591, 0.5828, 0.5504], ["O", 0.383, 0.7576, 0.0448], ["Si", 0.2946, 0.3287, 0.6814], ["O", 0.5861, 0.0466, 0.9475], ["Si", 0.5935, 0.7241, 0.566], ["Ga", 0.3819, 0.5751, 0.0751], ["O", 0.272, 0.8296, 0.4672], ["Si", 0.5724, 0.3208, 0.4502], ["N", 0.9271, 0.9524, 0.7266], ["Si", 0.786, 0.4384, 0.8022], ["O", 0.7084, 0.9663, 0.7161], ["O", 0.3641, 0.7471, 0.8269], ["N", 0.9319, 0.2645, 0.0983], ["O", 0.086, 0.7442, 0.4275], ["Si", 0.6071, 0.8504, 0.3306], ["O", 0.0367, 0.6292, 0.2519], ["O", 0.3863, 0.6019, 0.6623], ["Si", 0.9564, 0.0155, 0.8512], ["O", 0.5275, 0.3543, 0.9096], ["O", 0.2658, 0.1364, 0.4697], ["O", 0.1698, 0.9495, 0.3047], ["N", 0.6463, 0.3448, 0.5728], ["Si", 0.7344, 0.246, 0.6488], ["O", 0.6669, 0.33, 0.3505], ["N", 0.2339, 0.4403, 0.6046], ["Ga", 0.6838, 0.0589, 0.8305], ["O", 0.2248, 0.081, 0.1255], ["O", 0.8661, 0.4022, 0.2589], ["Si", 0.4611, 0.0289, 0.9964], ["O", 0.0109, 0.0299, 0.176], ["O", 0.6842, 0.5018, 0.7377], ["O", 0.495, 0.2067, 0.4413], ["Si", 0.163, 0.7799, 0.5304], ["O", 0.8049, 0.5217, 0.5553], ["O", 0.6829, 0.615, 0.2791], ["Si", 0.9638, 0.3903, 0.1611], ["N", 0.7541, 0.3552, 0.9193], ["O", 0.9364, 0.7414, 0.6191], ["N", 0.8696, 0.3229, 0.4698]]}, "run_times": ["r²SCAN and HSE06 on the channel's crystal in our DFT code (8 atoms): 8 s on 16 vCPUs (Intel Xeon).", "melt, quench and vibrations of the glass with PET-MAD, 6 runs (119 atoms): 2,761 to 3,071 s each on 4 vCPUs (AMD EPYC).", "r²SCAN relaxation of the glass in our DFT code, 5 runs (119 atoms): 201 to 391 s each on 16 vCPUs (Intel Xeon).", "levels of the glass in our DFT code, once with HSE06 and twice with dielectric-dependent PBE0, 5 runs (119 atoms): 186 to 902 s each on 16 vCPUs (AMD EPYC, Intel Xeon).", "r²SCAN relaxation of the glass in our DFT code, with no result: 1,004 s on 16 vCPUs (Intel Xeon).", "melt and quench of the insulator on the channel with PET-MAD, 10 runs (290 atoms): 776 to 1,703 s each on 16 vCPUs (AMD EPYC, Intel Xeon).", "r²SCAN relaxation of the stack in our DFT code, 10 runs (386 atoms): 188 to 549 s each on 16 vCPUs (Intel Xeon)."]}